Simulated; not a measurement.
{"formula": "Pd2P2O7", "space_group": "C2/m", "property": "band gap", "method": {"name": "HSE06, without phonons or spin–orbit coupling, but for the values that name the coupling", "program": "dft", "known_error": "We have no test on such crystals, and in our tests on nine compounds of Pd, Pt or Ir without moments, none an oxide, fluoride or chloride, HSE06 missed the measured gap by 0.3 eV on average, either way."}, "notes": ["If this gap lies between the filled and the empty d levels of Pd, excitations within that shell can absorb light far below it.", "HSE06's band edges were sought on its k-mesh, at points where the ground state's bands lie at or near their edges, and where its own levels pointed to a narrower gap. So a place that symmetry doesn't fix is usually taken from those bands, and is only rough.", "Coordinates of k are in the reciprocal axes of the conventional cell."], "values": {"band_gap_eV": 2.77, "gap_type": "direct", "valence_top_at": "near k = (0.86, 0, −0.41)", "conduction_bottom_at": "near k = (0.86, 0, −0.41)", "least_direct_gap_eV": 2.77, "band_gap_with_spin_orbit_eV": 2.77}, "structure": {"cell": {"a": 7.978, "b": 8.468, "c": 4.498, "beta": 113.31}, "sites": [["Pd", "4g", 0, 0.3137, 0], ["P", "4i", 0.1746, 0, 0.4175], ["O", "2c", 0, 0, 0.5], ["O", "4i", 0.342, 0, 0.7476], ["O", "8j", 0.1802, 0.1491, 0.2387]], "relaxed_in": "r²SCAN", "starting_structure": "a calculated one from the Open Quantum Materials Database"}, "ground_state": {"method": "r²SCAN", "program": "dft", "energy_above_hull_meV_per_atom": 46, "band_gap_eV": 1.04, "magnetic_order": "none"}, "notes_on_the_results": {"notes": ["The conduction bands are as low at the zone-boundary point k = (1, 0, −0.5), to within 0.01 eV.", "Spin–orbit coupling doesn't change the gap in r²SCAN on this structure, and so is taken not to change HSE06's.", "The remaining notes are on the crystal's structure and ground state.", "The crystal's relaxation began in space group C2 with 11 atoms in the primitive cell, and ended within 0.03 Å of the higher symmetry of space group C2/m.", "The crystal lies 46 meV per atom above another structure of this formula, one from the Materials Project in space group C2/c."]}, "run_times": {"this_property": ["HSE06 single point with band energies (11 atoms, 147 k-points, bands at 8 k-points): 46 s on 16 vCPUs (Intel Xeon).", "r²SCAN+SOC single point with band energies (11 atoms, 75 k-points, with a search for the band edges over many further k-points): 19 s on 16 vCPUs (Intel Xeon).", "Together these used 17 vCPU-minutes.", "Of these, the runs added for a study of the band edges with spin–orbit coupling (methods run: r²SCAN+SOC) used 5.1 vCPU-minutes.", "A calculation may also rest on runs that weren't added for it."]}}